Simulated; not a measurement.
{"formula": "NiSeO3", "space_group": "C2/m", "property": "electric field gradients and quadrupole couplings", "method": {"name": "r²SCAN+U+rVV10 (U = 2.4 eV on Ni)", "program": "our DFT code", "known_error": "In our tests on 74 crystals, none a known magnet or with a U, 83 quadrupole couplings lay typically 10% from the measured ones, but small ones can be far off, and in four salts with nearly degenerate d orbitals Fe's Mössbauer splittings were mostly 1.6 to 3 times too large."}, "notes": ["The gradients are for atoms at rest. Vzz is the tensor's principal value of largest size. A coupling is the size of eQVzz/h, for the isotope's tabulated quadrupole moment Q (Stone, IAEA, INDC(NDS)-0833, 2021). A site's number counts its element's sites in the structure's order.", "The gradient at Ni is less sure than the known error says. In our repeats of gradients over 0.3 × 10²¹ V/m² that passed our other checks, our DFT code's and VASP's sizes differed by over a quarter at 17 of 48 sites of Ni and 12 of 44 of Ir, against 4% of all others.", "The gradients are those of the magnetic state, whose order, uneven filling of the orbitals or slight distortion can give a site a gradient or an asymmetry that the structure's symmetry forbids. Where it makes a site's atoms differ, the largest is given. An NQR line leaves out the hyperfine field of that order, which would split it.", "The remaining notes are on the crystal's structure and ground state.", "In our tests on oxides of divalent Mn or Ni, the gap in r²SCAN with a U was mostly too narrow, by up to 1.8 eV.", "r²SCAN+U+rVV10 can choose the wrong magnetic order, or give one to a crystal that really has none."], "caution": "The crystal's structure or ground state is in some doubt; see the notes after the results.", "structure": {"cell": {"a": 6.069, "b": 7.515, "c": 5.9, "beta": 106.21}, "sites": [["Ni", "4e", 0.25, 0.25, 0], ["Se", "4i", 0.2106, 0, 0.3448], ["O", "4i", 0.3392, 0, 0.1171], ["O", "8j", 0.0517, 0.1876, 0.2489]], "relaxed_in": "r²SCAN+U+rVV10 (U = 2.4 eV on Ni)", "starting_structure": "a calculated one from the Alexandria database"}, "values": {"sites": {"Ni": {"Vzz_1e21_V_per_m2": 5.99, "asymmetry": 0.61, "isotope": "61Ni", "quadrupole_coupling_size_MHz": 23.5, "highest_NQR_line_MHz": 12.4}, "Se": {"Vzz_1e21_V_per_m2": -37.3, "asymmetry": 0.03}, "O1": {"Vzz_1e21_V_per_m2": 13.4, "asymmetry": 0.66, "Vzz_axis": "towards a neighbouring Se", "isotope": "17O", "quadrupole_coupling_size_MHz": 8.27, "highest_NQR_line_MHz": 2.31}, "O2": {"Vzz_1e21_V_per_m2": 13.5, "asymmetry": 0.46, "Vzz_axis": "towards a neighbouring Se", "isotope": "17O", "quadrupole_coupling_size_MHz": 8.34, "highest_NQR_line_MHz": 2.41}}}, "ground_state": {"method": "r²SCAN+U+rVV10", "program": "our DFT code", "energy_above_hull_meV_per_atom": 90, "magnetic_order": "antiferromagnetic"}, "notes_on_the_results": {"notes": ["By Löwdin's projections, O1's p orbital along the axis of Vzz holds 1.41 electrons, and the two across it 1.80 each on average; O2's p orbital along the axis of Vzz holds 1.42 electrons, and the two across it 1.81 each on average. These counts move charge from anions to cations, so they compare only between sites with like neighbours, and to about 0.03 electron. In our tests such counts followed large changes of a gradient, but not always those of about 10%.", "The remaining notes are on the crystal's structure and ground state.", "The crystal lies 90 meV per atom above another structure of this formula, one from the Materials Project in space group Pnma."]}, "run_times": {"this_property": ["Our DFT code, r²SCAN+U+rVV10 single point with electric field gradients (20 atoms, 144 k-points, spin-polarised): 47 s on 16 vCPUs (Intel Xeon).", "Our DFT code, r²SCAN+U+rVV10 single point (20 atoms, 144 k-points, spin-polarised): 37 s on 16 vCPUs (Intel Xeon).", "Together these used 22 vCPU-minutes."]}}